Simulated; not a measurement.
{"material": "amorphous B₄₆Si₄₀C₁₄ at 2.492 g/cm³", "family": "covalent amorphous films", "design": {"base": "B", "second": "C", "second_percent": 14, "third": "Si", "third_percent": 40, "fourth": null, "fourth_percent": 0, "packing": 102}, "nominal_atomic_percent": {"B": 46.0, "C": 14.0, "Si": 40.0}, "method": "One cell of this glass, which learned potentials quenched from the melt and DFT then relaxed. One cell's values scatter about the glass's. Springs hindered gas molecules from forming while it was hot, and where there is Si they also hinder any O from bonding to C or H. The density is an input. So fast a quench leaves far more dangling bonds than a real film has, and the composition may really crystallise or unmix. VASP then calculated the cells in r²SCAN+rVV10 at one k-point, without spin. A cell counts as relaxed if no force is over 0.15 eV/Å. A learned potential proposes how the ions follow a strain or a field, and directions in which it slides are pinned. That can leave one cell's modulus a fifth too high. The moduli are Voigt's averages, an upper bound. Neighbours are counted within 0.4 Å of the sum of their covalent radii but not across four-membered rings, and their means are over the atoms other than hydrogen. The mean bond length averages each kind of bond's median, and leaves out bonds to hydrogen. The formation energy is from the elements' crystals and molecules, whose runs had their own cutoff and k-meshes, with no correction. The electrons' responses are plain r²SCAN's. The spectrum is of independent electrons on a finer mesh, with the empty bands raised by HSE06's shift. The index is at 633 nm, from ε∞ in a finite field, with that spectrum's dispersion. A defect's absorption can pull a cell's index below √ε∞.", "check_against_measurements": {"summary": "Against measurements on deposited films, at their measured densities, this method's mean error, and its root-mean-square error in a change, were: Young's modulus 15% high and 31% (9 cases, and 4 with no value); index 31% high and 76% (10 cases, and 7 with no value); dielectric constant κ 4% low and 23% (13 cases, and 1 with no value). Over amorphous materials of all sorts, they were 1% high and 2% for 50 bond lengths, and 1% high and 13% for 53 coordination numbers. The index did no better than predicting no change. No formation energy or thermal conductivity was compared.", "properties": {"Young's modulus": {"bar": "missed, with an error in a change of 31%, against a bar of 22% and 143% for predicting no change", "least_change_taken_as_resolved": "37%"}, "dielectric constant κ": {"bar": "missed, with an error in a change of 23%, against a bar of 15% and 40% for predicting no change", "least_change_taken_as_resolved": "27%"}, "mean bond length": {"bar": "missed, with an error in a change of 2.7% among films, against a bar of 2% and 22% for predicting no change", "least_change_taken_as_resolved": "4%"}, "mean coordination number": {"bar": "missed, with an error in a change of 13% (15% among films), against a bar of 10% and 69% for predicting no change", "least_change_taken_as_resolved": "17%"}}, "failed": {"refractive index": "an error in a change of 76%, against a bar of 3.5% and 18% for predicting no change"}}, "atoms_in_the_cell": {"B": 46, "C": 14, "Si": 40}, "density_g_per_cm3": 2.492, "youngs_modulus_gpa": 200.607, "mean_coordination": 4.6, "mean_bond_length_angstrom": 1.96, "formation_energy_ev_per_atom": 0.262, "pressure_gpa": -1.922, "bulk_modulus_gpa": 125.751, "shear_modulus_gpa": 81.275, "failures": [], "structure_from_the_learned_potential": {"cubic_cell_side_angstrom": 10.603, "positions_angstrom": {"B": [[7.222, 4.557, 6.07], [8.391, 3.736, 5.079], [3.352, 7.947, 7.913], [1.675, 10.541, 10.371], [3.276, 3.173, 2.943], [5.431, 2.165, 9.46], [2.428, 7.023, 4.322], [5.825, 9.135, 8.414], [1.715, 2.453, 4.383], [5.038, 6.026, 7.711], [2.935, 9.485, 8.647], [5.061, 7.715, 7.729], [5.333, 10.545, 7.389], [8.213, 1.227, 8.181], [4.194, 5.384, 6.365], [4.27, 9.938, 6.118], [6.971, 1.789, 4.868], [1.184, 8.017, 3.512], [9.748, 4.835, 5.094], [4.152, 8.154, 6.292], [9.564, 2.48, 8.053], [0.433, 0.632, 9.466], [0.616, 1.715, 8.127], [5.667, 8.985, 6.642], [10.474, 2.433, 9.566], [10.161, 7.913, 4.292], [4.577, 10.32, 9.01], [2.85, 9.233, 6.872], [3.564, 0.148, 7.566], [8.492, 0.432, 9.709], [5.727, 2.249, 2.5], [5.07, 0.105, 3.624], [9.823, 1.107, 10.559], [5.348, 3.254, 8.256], [0.365, 3.951, 10.118], [8.714, 2.171, 9.595], [5.721, 4.448, 6.995], [9.317, 6.294, 4.121], [1.085, 7.854, 5.283], [4.362, 8.555, 9.181], [3.65, 2.95, 9.228], [3.911, 6.826, 5.137], [10.437, 6.988, 2.859], [5.953, 5.029, 8.66], [1.302, 9.353, 9.298], [4.272, 1.57, 4.571]], "C": [[5.21, 9.945, 2.266], [3.294, 2.749, 4.428], [1.773, 9.37, 2.922], [6.954, 1.958, 1.569], [1.485, 9.174, 6.077], [2.389, 0.558, 0.954], [7.724, 10.09, 0.122], [0.959, 1.125, 4.1], [5.723, 1.618, 3.958], [4.358, 2.846, 1.901], [3.911, 0.07, 4.732], [9.867, 0.786, 1.546], [8.408, 2.297, 4.311], [5.036, 0.8, 10.136]], "Si": [[9.827, 7.768, 1.085], [6.208, 0.296, 0.876], [7.446, 8.716, 9.514], [2.334, 4.4, 9.692], [8.67, 2.133, 2.337], [3.397, 3.525, 6.118], [8.755, 7.989, 7.507], [8.851, 9.813, 1.632], [7.318, 6.25, 4.798], [10.115, 6.661, 6.029], [7.108, 2.939, 10.546], [7.85, 5.723, 8.098], [9.297, 4.221, 7.02], [9.738, 0.96, 4.741], [2.103, 5.899, 5.929], [4.634, 4.784, 1.712], [2.717, 6.087, 0.67], [8.922, 5.787, 2.173], [0.965, 0.43, 2.294], [2.065, 10.26, 4.593], [2.899, 5.999, 8.071], [3.274, 9.618, 1.725], [6.609, 1.444, 7.028], [4.072, 7.884, 0.409], [7.383, 7.07, 0.728], [2.628, 1.978, 7.749], [5.664, 8.065, 2.098], [9.751, 0.718, 7.021], [7.34, 8.496, 5.667], [1.366, 3.825, 2.707], [3.682, 1.863, 0.355], [0.789, 7.449, 9.994], [0.921, 4.118, 5.065], [0.263, 9.391, 7.539], [6.287, 5.09, 0.02], [5.241, 6.29, 3.612], [10.048, 3.894, 1.378], [10.178, 5.497, 9.067], [1.666, 6.089, 2.731], [8.824, 9.464, 4.077]]}}, "structure_relaxed_by_dft": {"cubic_cell_side_angstrom": 10.603, "positions_angstrom": {"B": [[7.087, 4.501, 5.885], [8.347, 3.688, 4.991], [3.33, 7.987, 7.931], [1.768, 10.537, 10.329], [3.308, 3.141, 3.015], [5.448, 2.221, 9.486], [2.385, 7.026, 4.335], [5.812, 9.179, 8.396], [1.77, 2.459, 4.435], [5.111, 6.046, 7.712], [2.945, 9.548, 8.637], [5.054, 7.735, 7.747], [5.328, 10.57, 7.363], [8.21, 1.198, 8.187], [4.135, 5.452, 6.434], [4.263, 9.956, 6.095], [6.969, 1.764, 4.878], [1.142, 7.998, 3.468], [9.753, 4.793, 5.088], [4.118, 8.178, 6.304], [9.569, 2.49, 8.066], [0.376, 0.607, 9.469], [0.613, 1.719, 8.146], [5.652, 8.994, 6.623], [10.486, 2.412, 9.607], [10.136, 7.904, 4.266], [4.572, 10.361, 8.989], [2.842, 9.259, 6.862], [3.558, 0.181, 7.543], [8.5, 0.388, 9.704], [5.752, 2.239, 2.508], [5.085, 0.087, 3.627], [9.829, 1.075, 10.586], [5.408, 3.211, 8.142], [0.412, 3.917, 10.212], [8.711, 2.14, 9.61], [5.655, 4.463, 6.904], [9.31, 6.256, 4.128], [1.062, 7.863, 5.239], [4.363, 8.605, 9.178], [3.664, 2.98, 9.251], [3.879, 6.827, 5.152], [10.403, 6.926, 2.846], [6.088, 4.987, 8.556], [1.257, 9.444, 9.246], [4.316, 1.533, 4.576]], "C": [[5.203, 9.952, 2.256], [3.367, 2.737, 4.496], [1.782, 9.339, 2.894], [6.95, 1.957, 1.579], [1.485, 9.19, 6.039], [2.403, 0.582, 0.943], [7.713, 10.1, 0.179], [1.001, 1.137, 4.077], [5.739, 1.565, 3.945], [4.371, 2.874, 1.926], [3.915, 0.046, 4.698], [9.863, 0.756, 1.575], [8.417, 2.23, 4.288], [5.044, 0.817, 10.122]], "Si": [[9.764, 7.743, 1.084], [6.197, 0.309, 0.869], [7.474, 8.856, 9.437], [2.357, 4.409, 9.7], [8.661, 2.082, 2.346], [3.594, 3.486, 6.207], [8.782, 7.954, 7.499], [8.825, 9.793, 1.677], [7.277, 6.251, 4.763], [10.141, 6.625, 6.013], [7.094, 2.915, 10.55], [8.036, 5.742, 8.234], [9.021, 4.114, 6.934], [9.78, 0.956, 4.724], [2.136, 5.812, 5.929], [4.648, 4.793, 1.631], [2.686, 6.16, 0.641], [8.847, 5.738, 2.184], [0.973, 0.427, 2.286], [2.07, 10.255, 4.555], [2.791, 6.063, 8.09], [3.281, 9.624, 1.718], [6.56, 1.51, 7.06], [4.071, 7.912, 0.382], [7.399, 7.089, 0.679], [2.628, 1.993, 7.785], [5.663, 8.082, 2.063], [9.767, 0.754, 7.008], [7.313, 8.486, 5.659], [1.361, 3.814, 2.782], [3.722, 1.888, 0.357], [0.829, 7.528, 10.055], [0.92, 4.043, 5.167], [0.283, 9.447, 7.444], [6.311, 5.087, 10.55], [5.191, 6.326, 3.58], [10.045, 3.833, 1.459], [10.087, 5.555, 9.513], [1.662, 6.067, 2.688], [8.822, 9.463, 4.098]]}}, "run_times": ["melt and quenches on learned NEPs in LAMMPS, and an anneal on PET-MAD-S 1.6, 6 runs (100 atoms): 2,712 to 5,836 s each on 4 vCPUs (AMD EPYC, Intel Xeon).", "r²SCAN+rVV10 relaxation in VASP, 6 runs (100 atoms): 272 to 1,242 s each on 16 vCPUs (AMD EPYC, Intel Xeon).", "r²SCAN response to a field in VASP, with no result, 3 runs: 44 to 2,544 s each on 16 vCPUs (AMD EPYC, Intel Xeon).", "r²SCAN+rVV10 elastic constants in VASP, 6 runs (100 atoms): 727 to 1,568 s each on 16 vCPUs (AMD EPYC, Intel Xeon).", "HSE06 levels in VASP, 4 runs (100 atoms): 65 to 171 s each on 16 vCPUs (AMD EPYC, Intel Xeon).", "r²SCAN optical spectrum in VASP, 4 runs (100 atoms): 261 to 359 s each on 16 vCPUs (AMD EPYC, Intel Xeon).", "r²SCAN response to a field in VASP (100 atoms): 1,464 s on 16 vCPUs (AMD EPYC).", "r²SCAN+rVV10 force constants in VASP (100 atoms): 391 s on 16 vCPUs (AMD EPYC)."]}